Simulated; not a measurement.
{"formula": "Ti5In4Al", "space_group": "P4/mmm", "property": "relaxed structure and formation energy", "method": {"name": "r²SCAN", "program": "dft", "known_error": "On alloys and other crystals with few anions or none in our tests, it missed measured formation enthalpies by 0.05 eV per atom and volumes by 1.5% on average. Its competing phases and elements may have used any of our builds. Put on one zero, their energies agreed within 0.13 meV per atom in nine of ten, but about one magnetic run in fifty ended in another state."}, "notes": ["A learned potential took the relaxation's first steps, and DFT finished it. No distortion of lower symmetry was looked for, except any that an order of spins or orbitals brings, so the crystal may be unstable against one.", "The hull is built from a list of measured and predicted phases of these elements, in the same method. Most of those were relaxed by a learned potential and then loosely by DFT, which in a few left the potential's cell as it was.", "In our tests the cohesive energies of 22 transition metals missed by 0.4 eV per atom on average, and a compound carries its elements' errors in proportion.", "The states at the Fermi level are averaged over about 0.1 eV.", "A label such as Ti1 counts that element's sites, in the structure's order.", "The formation energy is relative to ω-Ti (lower in r²SCAN than its usual form), tetragonal In and fcc Al.", "Our list of phases has no other structure of this formula, so none was compared.", "r²SCAN can give a metal moments that are too large, or that the real one lacks, and can choose the wrong order."], "caution": "Some of these results are doubtful; see the notes after them.", "structure": {"cell": {"a": 2.943, "c": 21.397}, "sites": [["Ti", "1a", 0, 0, 0], ["Ti", "2g", 0, 0, 0.2051], ["Ti", "2g", 0, 0, 0.4116], ["In", "2h", 0.5, 0.5, 0.1024], ["In", "2h", 0.5, 0.5, 0.3081], ["Al", "1d", 0.5, 0.5, 0.5]], "relaxed_in": "r²SCAN", "before_relaxation": {"source": "a calculated one from the Alexandria database", "space_group": "P4/mmm", "cell": {"a": 2.958, "c": 21.227}, "sites": [["Ti", "1a", 0, 0, 0], ["Ti", "2g", 0, 0, 0.2035], ["Ti", "2g", 0, 0, 0.4113], ["In", "2h", 0.5, 0.5, 0.1019], ["In", "2h", 0.5, 0.5, 0.3067], ["Al", "1d", 0.5, 0.5, 0.5]]}}, "values": {"formation_energy_eV_per_atom": -0.295, "energy_above_hull_meV_per_atom": 5, "cohesive_energy_eV_per_atom": 3.96, "band_gap_eV": 0.0, "states_at_fermi_level_per_eV_per_atom": 0.59, "unenhanced_sommerfeld_coefficient_mJ_per_K2_per_mol_of_atoms": 1.39, "density_g_per_cm3": 6.5, "volume_Å3_per_atom": 18.53, "magnetic_order": "antiferromagnetic", "kind_of_order_is_decided_in_this_method": false, "net_moment_μB_per_formula_unit": 0.0, "dimensions_of_bonding": 3, "is_polar": false, "nearest_neighbours_Å": {"Ti–Al": 2.81, "In–In": 2.94, "Ti–Ti": 2.94}, "neighbours": {"Ti1": "4 Ti at 2.94 Å and 8 In at 3.02 Å [cuboctahedron]", "Ti2": "4 Ti at 2.94 Å and 8 In at 3.03 Å [cuboctahedron]", "Ti3": "4 Al at 2.81 Å, 4 Ti at 2.94 Å and 4 In at 3.04 Å [cuboctahedron]", "In1": "4 In at 2.94 Å and 8 Ti (4 at 3.02 and 4 at 3.03 Å) [cuboctahedron]", "In2": "4 In at 2.94 Å and 8 Ti (4 at 3.03 and 4 at 3.04 Å) [cuboctahedron]", "Al": "8 Ti at 2.81 Å and 4 Al at 2.94 Å [cuboctahedron]"}, "lowest_mixture_of_other_formulas": [{"formula": "TiIn", "space_group": "P4/mmm", "share_of_atoms": 0.6, "formation_energy_eV_per_atom": -0.263, "structure_is_from": "the Materials Project"}, {"formula": "Ti2InAl", "space_group": "P4/mmm", "share_of_atoms": 0.4, "formation_energy_eV_per_atom": -0.354, "structure_is_from": "OQMD"}], "energy_above_that_mixture_meV_per_atom": 5}, "notes_on_the_results": {"notes": ["The relaxed crystal is itself among the listed phases, one from Alexandria.", "The magnetic order is undecided, since the lowest states are too close to rank with confidence.", "In its magnetic order, a distortion strains the crystal by up to 0.5%, which is averaged out in the structure that is given."]}, "run_times": {"relaxation_and_ground_state": ["The learned potential PET-MAD, first guess at the structure, which DFT may not use (10 atoms): 12 s on 4 vCPUs (AMD EPYC).", "r²SCAN single point, 9 runs: from 9 s (10 atoms, 162 k-points, light settings) to 32 s (20 atoms, 81 k-points, spin-polarised, light settings) on 4 vCPUs, summing to 3.2 min.", "r²SCAN single point, 12 runs (spin-polarised): from 14 s (10 atoms, 576 k-points) to 65 s (20 atoms, 100 k-points, light settings) on 16 vCPUs (AMD EPYC), summing to 5.4 min.", "r²SCAN relaxation, 5 runs (spin-polarised): from 19 s (10 atoms, 196 k-points, 5 steps) to 51 s (20 atoms, 100 k-points, 8 steps) on 16 vCPUs (AMD EPYC), summing to 2.6 min.", "r²SCAN single point (20 atoms, 98 k-points, spin-polarised, light settings): 1.9 min on 16 vCPUs (AMD EPYC).", "r²SCAN single point with band energies (20 atoms, 288 k-points, bands at 131 k-points, spin-polarised): 81 s on 16 vCPUs (AMD EPYC).", "Together these used 3.2 vCPU-hours."]}}